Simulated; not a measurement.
{"formula": "TmIn3", "space_group": "Pm-3m", "property": "relaxed structure and ground state", "method": {"name": "r²SCAN+D3", "program": "our DFT code", "in_general": "The crystal is relaxed with density functional theory in our DFT code, a plane-wave PAW code, using r²SCAN+D3, with spin. That is r²SCAN, a meta-GGA functional, with the D3(BJ) correction for dispersion forces. DFT starts from a learned potential's guess (PET-MAD or PET-OMat) where that lies near the starting structure, and from the starting structure too where the guess goes far. A few collinear magnetic orders are tried wherever a moment survives, and the relaxation keeps the starting symmetry unless such an order lowers it. All this is at 0 K, for perfectly ordered crystals, without zero-point energy, spin–orbit coupling or a Hubbard U. D3 adds an attraction between pairs of atoms, whose strength goes by their elements and their numbers of neighbours. It is used with Becke–Johnson damping and without its three-body term. D4 has one, but its pair terms differ too, since they depend on charges and have other fitted numbers. In the binding between layers, chains or molecules, that difference outweighed the triples in about half of 38 crystals that we compared. For some elements the pairs' strength can change abruptly with the number of neighbours, which put steps of up to 75 meV per atom in the energies of their measured crystals as we scaled the cells. Such steps turned up with Cr, Mn, Fe, Co, Ni, Ge, Mo, Tc, Ru, Pd, In, Sn, W, Re, Tl and Pb, though seldom with some of them.", "caveats": ["Holding 4f in the core leaves false steps in formation energy. Beyond La's own error against measurement, our sesquioxides in plain r²SCAN are bound too weakly by 0.4 eV for each Pr, 0.25 for Nd and 0.1 for Sm, and too strongly by up to 0.1 for Tb to Er and 0.2 for Tm.", "The steps are smaller in alloys. The energy above competing phases mostly cancels these steps. A frozen 4f shell overstates the lanthanides' contraction. In our r²SCAN tests against measured cells, insulators' volumes were typically 2% too large with Pr or Nd and 1 to 2% too small with Dy to Tm, against 0.5% too large with Y, La or Lu.", "Our PAW files hold the 4f electrons of Tm in the core, as those of a trivalent ion, so its 4f moments and levels are left out unless a method treats that shell by name."]}, "notes": ["Tm is calculated as trivalent, with its 4f electrons held in the core, so their moment and levels are left out. Its PAW file is pslibrary's, regenerated by Quantum ESPRESSO 7.5's atomic code with an added f projector that was set by agreement with VASP.", "Holding 4f in the core leaves false steps in formation energy. Beyond La's own error against measurement, our sesquioxides in plain r²SCAN are bound too weakly by 0.4 eV for each Pr, 0.25 for Nd and 0.1 for Sm, and too strongly by up to 0.1 for Tb to Er and 0.2 for Tm. Gd's and Lu's, with 4f in the valence, are 0.15 and 0.2 too weak on that scale. The steps are smaller in alloys. The energy above competing phases mostly cancels these steps. A frozen 4f shell overstates the lanthanides' contraction. In our r²SCAN tests against measured cells, insulators' volumes were typically 2% too large with Pr or Nd and 1 to 2% too small with Dy to Tm, against 0.5% too large with Y, La or Lu.", "The dispersion term of r²SCAN+D3 can change abruptly with an atom's number of neighbours. As we scaled measured crystals' cells, this put steps of up to 5 meV per atom in the energies of some with In. We didn't check this crystal or its elements' references for such a step. One could make its cell and energy wrong."], "values": {"volume_Å3_per_atom": 23.46, "density_g_per_cm3": 9.08, "formation_energy_eV_per_atom": -0.496, "band_gap_eV": 0.0, "magnetic_order_without_4f_moments": "none"}, "structure": {"cell": {"a": 4.544}, "sites": [["Tm", "1a", 0, 0, 0], ["In", "3c", 0, 0.5, 0.5]], "relaxed_in": "r²SCAN+D3", "starting_structure": "a measured one from the Crystallography Open Database", "before_relaxation": {"space_group": "Pm-3m", "cell": {"a": 4.549}, "sites": [["Tm", "1a", 0, 0, 0], ["In", "3c", 0, 0.5, 0.5]]}}, "measured": ["Measured at an unlisted temperature: a = 4.549 Å (Yatsenko et al., Journal of the Less-Common Metals 90, 95, 1983; COD 1539395). The relaxed volume is 0.3% smaller."], "notes_on_the_results": {"notes": ["Relaxed TmIn₃: space group Pm-3m, 4 atoms in the primitive cell, 23.46 Å³ per atom, 9.08 g/cm³", "Neighbours: Tm has 12 In at 3.21 Å [cuboctahedron]. In has 4 Tm at 3.21 Å and 8 In at 3.21 Å [cuboctahedron].", "Formation energy: −0.496 eV per atom, from hcp Tm (space group P6_3/mmc, with weak ferromagnetic 5d moments in r²SCAN+D3) and fcc In (space group Fm-3m, not its usual form).", "Magnetism: no moments. No lower state came from starting with parallel or opposed spins. Tm's 4f moment is left out, since its 4f electrons are held in the core.", "Band gap (r²SCAN+D3): none, so it is a metal. The density of states at the Fermi level, averaged over about 0.1 eV, is 0.47 per eV per atom."]}, "run_times": {"this_calculation": ["Our DFT code, r²SCAN+D3 single point, 8 runs: from 5 s (4 atoms, 500 k-points, light settings) to 11 s (8 atoms, 250 k-points, spin-polarised, light settings) on 4 vCPUs (Intel Xeon), summing to 56 s.", "Our DFT code, r²SCAN+D3 relaxation (4 atoms, 500 k-points, 5 steps): 9 s on 4 vCPUs (Intel Xeon).", "Our DFT code, r²SCAN+D3 relaxation (4 atoms, 2,916 k-points, 4 steps): 6 s on 16 vCPUs (AMD EPYC).", "Our DFT code, r²SCAN+D3 single point with band energies (4 atoms, 500 k-points, bands at 91 k-points): 6 s on 4 vCPUs (Intel Xeon).", "s-dftd3, D3 dispersion energies at several volumes (4 atoms): 1 s on 4 vCPUs (AMD EPYC).", "Together these used 6.4 vCPU-minutes."]}}